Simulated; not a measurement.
{"formula": "K2Li2PbO4", "space_group": "C2/m", "property": "band gap", "method": {"name": "HSE06, without phonons or spin–orbit coupling, but for the values that name the coupling", "program": "dft", "known_error": "In our tests on 150 semiconductors to which it gave 1 to 4 eV, HSE06 missed the measured gap by 0.3 eV on average, and was up to about 1 eV too narrow in ionic ones."}, "notes": ["HSE06's band edges were sought on its k-mesh, at points where the ground state's bands lie at or near their edges, and where its own levels pointed to a narrower gap. So a place that symmetry doesn't fix is usually taken from those bands, and is only rough.", "The change that spin–orbit coupling makes to the gap is from HSE06 made self-consistent with it.", "Coordinates of k are in the reciprocal axes of the conventional cell."], "values": {"band_gap_eV": 3.02, "gap_type": "indirect", "valence_top_at": "near k = (0.31, 0.29, 0.38)", "conduction_bottom_at": "Γ", "least_direct_gap_eV": 3.2, "least_direct_gap_at": "Γ", "band_gap_with_spin_orbit_eV": 3.03, "least_direct_gap_with_spin_orbit_eV": 3.2}, "structure": {"cell": {"a": 12.142, "b": 3.377, "c": 6.301, "beta": 110.28}, "sites": [["K", "4i", 0.1382, 0, 0.5578], ["Li", "4i", 0.3175, 0, 0.0111], ["Pb", "2a", 0, 0, 0], ["O", "4i", 0.1913, 0, 0.1422], ["O", "4i", 0.4805, 0, 0.2211]], "relaxed_in": "r²SCAN", "starting_structure": "a calculated one from the Alexandria database"}, "ground_state": {"method": "r²SCAN", "program": "dft", "energy_above_hull_meV_per_atom": 0, "band_gap_eV": 2.17, "band_gap_with_spin_orbit_eV": 2.2, "magnetic_order": "none"}, "run_times": {"this_property": ["HSE06 single point with band energies, 2 runs (9 atoms): 8 s (80 k-points, bands at 5 k-points) and 16 s (36 k-points, bands at 2 k-points) on 16 vCPUs.", "HSE06+SOC single point with band energies (9 atoms, 36 k-points, bands at 2 k-points): 24 s on 16 vCPUs (AMD EPYC).", "Together these used 13 vCPU-minutes."]}}